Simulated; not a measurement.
{"formula": "KCo(HCO2)3", "space_group": "C2/c", "property": "band gap and magnetic moments under pressure", "method": {"name": "r²SCAN+U (U = 2.3 eV on Co), from cells of slightly less and more volume with the shape and atoms relaxed, at 0 K", "program": "dft", "known_error": "In our tests of r²SCAN on nine mostly stiff crystals without moments, the gap's dE/d ln V was on average 1.0 eV from the measured one and its dE/dP 7 meV per GPa, though a soft crystal's error per GPa can be many times that, and those tests say nothing of a magnet's slopes."}, "notes": ["The remaining notes are on the crystal's structure and ground state.", "In our tests on oxides, the gap in r²SCAN with a U missed measured ones by 0.5 eV on average, and was about as often too wide as too narrow.", "r²SCAN+U can choose the wrong magnetic order, or give one to a crystal that really has none."], "caution": "Some of these results are doubtful; see the notes after them.", "values": {"gap_slope_with_pressure_meV_per_GPa": -34.4, "gap_slope_with_log_volume_eV": 0.9, "least_direct_gap_slope_with_log_volume_eV": 0.87, "log_moment_slope_with_log_volume": -0.01, "hydrostatic_bulk_modulus_GPa": 26.1}, "structure": {"cell": {"a": 10.752, "b": 8.982, "c": 6.819, "beta": 94.53}, "sites": [["K", "4e", 0, 0.1019, 0.25], ["Co", "4c", 0.25, 0.25, 0], ["H", "4e", 0, 0.6206, 0.25], ["H", "8f", 0.1179, 0.4492, 0.4789], ["C", "4e", 0, 0.7434, 0.25], ["C", "8f", 0.1794, 0.4442, 0.3567], ["O", "8f", 0.07, 0.1912, 0.8785], ["O", "8f", 0.1653, 0.3336, 0.2451], ["O", "8f", 0.2452, 0.9503, 0.6585]], "relaxed_in": "r²SCAN+U (U = 2.3 eV on Co)", "starting_structure": "a measured one from the Crystallography Open Database"}, "ground_state": {"method": "r²SCAN+U", "program": "dft", "energy_above_hull_meV_per_atom": 117, "band_gap_eV": 3.64, "magnetic_order": "ferromagnetic", "kind_of_order_is_decided_in_this_method": false}, "notes_on_the_results": {"notes": ["With 2% less and more volume (steps of 0.02 in ln V), and the shape and atoms relaxed, in the same magnetic order, the pressure changes by +0.55 and −0.49 GPa, which is a bulk modulus of 26.1 GPa. Each 1% of volume changes a by 0.26%, b by 0.22% and c by 0.56%, and the angles too.", "The r²SCAN+U gap changes by −18 meV when squeezed and by +18 meV when stretched, so dE/d ln V is 0.90 eV and dE/dP is −34.4 meV per GPa.", "The least direct gap changes by −17 meV when squeezed and by +18 meV when stretched, so its dE/d ln V is 0.87 eV and its dE/dP is −33.3 meV per GPa.", "The integral of the spin density's size, which is 0.22 μB per atom, changes by +0.02% when squeezed and by −0.01% when stretched, so d ln m/d ln V is −0.01. The net moment doesn't change.", "A slope of under 1 eV in the volume is within the method's error, so even its sign is unsure.", "The remaining notes are on the crystal's structure and ground state.", "The lowest calculated mixture of competing phases rests on the fitted energy of Co, with which that metal's compounds are usually off by 0.1 eV for each of its atoms, and seldom by over 0.3. Alloys and other metal-rich compounds of Co are left out in r²SCAN+U, and one of them might lower the mixture.", "The magnetic order is undecided, since the lowest states are too close to rank with confidence.", "The gap depends on the order: in r²SCAN+U and on the same k-points, another state, with opposed spins and no net moment, has a gap that is 0.14 eV wider."]}, "run_times": {"this_property": ["r²SCAN+U relaxation in a fixed cell, 9 runs (28 atoms, 147 k-points, spin-polarised): from 35 s (2 steps) to 84 s (7 steps) on 16 vCPUs (AMD EPYC), summing to 9.3 min.", "r²SCAN+U single point with band energies, 3 runs (28 atoms, 147 k-points, bands at 52 k-points, spin-polarised): 29 to 40 s each on 16 vCPUs (AMD EPYC), summing to 1.7 min.", "Together these used 2.9 vCPU-hours."]}}